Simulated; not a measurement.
{"formula": "BaVWO6", "space_group": "C2", "property": "dielectric response", "method": {"name": "r²SCAN+U (U = 1 eV on V and 3 eV on W) finite displacements for the vibrations and the Born charges, by forces and Berry phases, and HSE06 perturbation theory for the electronic permittivity, at 0 K, in its magnetic order", "program": "dft", "known_error": "In our tests of this method on magnetic insulators in which HSE06 gave a value, most of them with a U, the electronic permittivity was typically 5% from the measured one (12 crystals, whose mean errors reached 10%), and the static one typically 7% (15, many measured at room temperature, whose mean errors reached 21%)."}, "notes": ["Perturbation theory here doesn't take r²SCAN with spin, so the electronic permittivity is HSE06's, on the same structure.", "The indices and the reflectance, at normal incidence, hold well below the gap and above the vibrations, and the polarisability is by Clausius and Mossotti's relation. A single permittivity is a mean over directions, and the single index and the reflectance follow from the mean electronic permittivity. The principal indices are listed lowest first, and the birefringence is their spread.", "Tensors have x along a and y in the plane of a and b, and a Born tensor is that of the atom at its site's listed position, with a row for each direction of the field. An element's sites are numbered in the structure's order.", "The listed frequencies are harmonic, at Γ and transverse, with each degenerate set given once, and a negative one is imaginary. Stability away from Γ wasn't calculated.", "The values leave out spin–orbit coupling.", "The remaining notes are on the crystal's structure and ground state.", "r²SCAN+U can choose the wrong magnetic order, or give one to a crystal that really has none.", "A U can give moments to a compound with one d electron that really has none, as it does the metal SrVO₃, and VO₂, whose ions really pair."], "caution": "Some of these results are doubtful; see the notes after them.", "structure": {"cell": {"a": 5.1, "b": 9.128, "c": 5.693, "beta": 91.74}, "sites": [["Ba", "2a", 0, 0, 0], ["V", "2b", 0, 0.3397, 0.5], ["W", "2b", 0, 0.6646, 0.5], ["O", "4c", 0.1089, 0.5034, 0.3118], ["O", "4c", 0.2036, 0.8009, 0.3105], ["O", "4c", 0.2041, 0.1997, 0.302]], "relaxed_in": "r²SCAN+U (U = 1 eV on V and 3 eV on W)", "starting_structure": "a calculated one from the Alexandria database"}, "values": {"static_permittivity": null, "electronic_permittivity": 4.07, "ionic_permittivity": null, "refractive_index": 2.02, "principal_refractive_indices": [1.781, 2.113, 2.136], "birefringence": 0.355, "reflectance_below_the_gap": 0.114, "electronic_polarisability_Å3_per_formula_unit": 16.0, "static_permittivity_tensor": null, "electronic_permittivity_tensor": [[4.53, 0, 0.2], [0, 4.47, 0], [0.2, 0, 3.2]], "born_charges_e": [{"site": "Ba", "mean": 2.97, "tensor": [[2.63, 0, 0.22], [0, 2.56, 0], [0.02, 0, 3.71]]}, {"site": "V", "mean": 4.83, "tensor": [[6.35, 0, 1.2], [0, 5.9, 0], [0.49, 0, 2.25]]}, {"site": "W", "mean": 6.6, "tensor": [[7.57, 0, -0.25], [0, 8.25, 0], [0.36, 0, 3.99]]}, {"site": "O1", "mean": -2.41, "tensor": [[-1.54, 0.01, 0.71], [0.22, -4.12, -0.33], [0.58, -0.25, -1.59]]}, {"site": "O2", "mean": -2.5, "tensor": [[-3.61, -1.26, -0.45], [-1.32, -2.27, 0.5], [-0.34, 0.47, -1.63]]}, {"site": "O3", "mean": -2.29, "tensor": [[-3.13, 0.79, -0.85], [0.86, -1.97, -0.33], [-0.67, -0.36, -1.76]]}], "infrared_active_frequencies_cm-1": [-79, 85, 87, 99, 148, 197, 226, 229, 260, 277, 328, 357, 383, 435, 444, 462, 507, 563, 565, 617, 665, 665, 682, 805], "permittivity_that_each_adds": null, "other_optical_frequencies_cm-1": [], "highest_polar_longitudinal_frequency_cm-1": 806}, "ground_state": {"method": "r²SCAN+U", "program": "dft", "energy_above_hull_meV_per_atom": 48, "magnetic_order": "ferromagnetic", "kind_of_order_is_decided_in_this_method": false}, "notes_on_the_results": {"notes": ["The static permittivity is too unsure to count as a result. A vibration at Γ is imaginary, at 79i cm⁻¹, so in r²SCAN+U the crystal would distort, unless zero-point motion or heat holds it. The ions' response holds only at a minimum. Moving the atoms along the vibration at 79i cm⁻¹ would lower the space group to P1. From the electrons and the real vibrations alone, the static permittivity would be 22.7 along b, and from 9.77 to 22.6 in the plane of a and c, with a mean of 18.3. That leaves out a polar vibration that came out imaginary or at zero, so a real crystal's value may be far higher for a field along that vibration's dipole.", "The lowest optical vibration's kinetic energy is 50% V, 34% W and 16% O, and the highest one's 100% O.", "By site, the lowest vibration's kinetic energy is 50% V, 34% W and 11% O3.", "Where the gap without exact exchange is narrow or closed, as it is here, HSE06's electronic permittivity can be far off.", "For comparison, the crystal was relaxed again and calculated wholly in PBEsol, with a U of 2.4 eV on V and 6.2 eV on W. Its volume there is 1.3% smaller. Its gap on the k-mesh is then 1.33 eV. That gives a mean electronic permittivity of 4.75 and no firm static one, with the lowest vibration at 53i cm⁻¹. That relaxation, and any run in PBEsol with phonons or Berry phases, count in this record's times, but not in its values.", "The remaining notes are on the crystal's structure and ground state.", "The magnetic order is undecided, since the lowest states are too close to rank with confidence."]}, "run_times": {"this_property": ["r²SCAN+U finite-difference Γ-point phonons with their ground state (9 atoms, 180 k-points, spin-polarised): 3.9 min on 16 vCPUs (AMD EPYC).", "r²SCAN+U single point with Berry-phase polarisation, 28 runs (9 atoms, 448 k-points, spin-polarised): 21 to 47 s each on 16 vCPUs (AMD EPYC), summing to 16 min.", "HSE06 single point (9 atoms, 60 k-points, spin-polarised): 3.8 min on 16 vCPUs (AMD EPYC).", "HSE06 DFPT permittivity and Born charges with their ground state (9 atoms, 60 k-points, further k-points of its own for the field's response, spin-polarised): 2.6 min on 32 vCPUs (AMD EPYC).", "PBEsol+U single point, 4 runs (9 atoms, spin-polarised): from 6 s (45 k-points, light settings) to 15 s (72 k-points) on 4 vCPUs (AMD EPYC), summing to 43 s.", "PBEsol+U search for the lowest filling of the orbitals, 2 runs (9 atoms, 3×3×3 k-mesh, spin-polarised, light settings): 7 to 26 s each on 4 vCPUs (AMD EPYC).", "PBEsol+U relaxation (9 atoms, 72 k-points, spin-polarised, 9 steps): 39 s on 4 vCPUs (AMD EPYC).", "PBEsol+U relaxation (9 atoms, 300 k-points, spin-polarised, 2 steps): 14 s on 16 vCPUs (AMD EPYC).", "PBEsol+U single point with band energies, 2 runs (9 atoms, 300 k-points, spin-polarised): 15 s (bands at 63 k-points) and 16 s (bands at 153 k-points) on 16 vCPUs (AMD EPYC).", "PBEsol+U single point with band energies (9 atoms, 300 k-points, bands at 34 k-points, spin-polarised): 30 s on 4 vCPUs (AMD EPYC).", "PBEsol+U DFPT Γ-point phonons, permittivity and Born charges with their ground state (9 atoms, 180 k-points, further k-points of its own for the field's response, spin-polarised): 1.9 min on 16 vCPUs (AMD EPYC).", "Together these used 8.5 vCPU-hours."]}}